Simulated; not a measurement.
{"formula": "Ca4P6N12S", "space_group": "I-43m", "property": "refractive index and optical absorption", "method": {"name": "r²SCAN by independent particles, moved to HSE06's gap, without excitons, local fields, phonons or spin–orbit coupling", "program": "dft", "known_error": "In our tests on 54 crystals with direct gaps over 1.2 eV, it missed the refractive index measured below the gap by 3% on average, while Abbe numbers were about a quarter too high, and absorption near the edge was often only half the measured."}, "notes": ["Coordinates of k are in the reciprocal axes of the conventional cell.", "The remaining notes are on the crystal's structure and ground state.", "The gap in r²SCAN is typically 20 to 30% too narrow, by our tests."], "values": {"refractive_index_at_long_wavelengths": 1.92, "electronic_permittivity": 3.69, "refractive_index_at_589_nm": 1.95, "abbe_number": 39, "onset_of_direct_absorption_at_1_per_μm_eV": 6.02, "onset_above_band_gap_eV": 0.51, "onset_of_direct_absorption_at_10_per_μm_eV": 6.09, "direct_absorption_at_589_nm_per_μm": 0, "efficiency_of_an_ideal_solar_cell_0.5_μm_thick_by_direct_absorption_percent": 0.0}, "structure": {"cell": {"a": 8.662}, "sites": [["Ca", "8c", 0.1802, 0.1802, 0.1802], ["P", "12d", 0.25, 0.5, 0], ["N", "24g", 0.1503, 0.1503, 0.4497], ["S", "2a", 0, 0, 0]], "relaxed_in": "r²SCAN", "starting_structure": "a guess, made by putting other elements into another crystal's structure, and relaxing or resizing it with learned potentials"}, "ground_state": {"method": "r²SCAN", "program": "dft", "energy_above_hull_meV_per_atom": 1, "magnetic_order": "none"}, "notes_on_the_results": {"notes": ["Every transition is moved up by 0.80 eV, which makes the least direct gap 5.88 eV, as in HSE06. The band gap in HSE06 is 5.51 eV, and without phonons nothing is absorbed between the two.", "The transition across r²SCAN's least direct gap, at a point near k = (0.06, 0.05, 0.03), is weak: its Kane energy 2|p|²/m is 0.05 eV, as a mean over polarisations. The first transition at that point whose mean Kane energy is 1 eV or more lies 0.44 eV higher.", "Up to 13 eV, the mean ε₂, smoothed, has peaks of 5.0 at 6.8 eV, 7.2 at 7.5 eV, 6.1 at 9.0 eV and 4.4 at 10.5 eV.", "The onsets share the error of HSE06's gap. In our tests on crystals other than halides to which it gave 4 to 6 eV, HSE06 missed 14 measured band gaps by 0.4 eV on average, nearly always too narrow, and 28 edges of absorption by as much, either way."]}, "run_times": {"this_property": ["HSE06 single point with band energies (23 atoms, 3×3×3 k-mesh, bands at 4 k-points): 34 s on 16 vCPUs (AMD EPYC).", "r²SCAN single point with independent-particle optics, 2 runs (23 atoms, 4×4×4 k-mesh): 15 s (1 k-point for the optics, 64 empty bands) and 2.8 min (90 empty bands) on 4 vCPUs (AMD EPYC).", "Together these used 21 vCPU-minutes."]}}